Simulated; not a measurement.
{"material": "amorphous Ta₅₂Ba₁₉Ti₁₇W₁₂ oxide", "nominal_atomic_percent": {"Ba": 5.96, "O": 68.65, "Ta": 16.3, "Ti": 5.33, "W": 3.76}, "how_its_cells_were_made": "The learned potential PET-MAD-S 1.6 cooled 6 melts of about 98 atoms (starting temperature 4000 to 4400 K) at 88 to 98 K/ps, with its pressure corrected to DFT's, to 45% of their starting temperature, and then to 300 K in a few ps. VASP, in r²SCAN+rVV10 without spin, then relaxed each glass's atoms and volume at 0 K. Springs kept the hot anions from pairing. So fast a quench leaves more disorder than a real glass has, and the composition may really crystallise or unmix.", "cell": "Number 5 of 6. One cell's values scatter about the glass's.", "atoms_in_the_cell": {"Ba": 6, "O": 68, "Ta": 16, "Ti": 5, "W": 4}, "structure": {"method": "A learned potential's quench, last relaxed in r²SCAN+rVV10 by our DFT code.", "cubic_cell_side_angstrom": 11.387, "positions_angstrom": {"Ba": [[9.0, 7.12, 1.22], [6.64, 1.63, 5.63], [4.65, 10.26, 1.15], [6.75, 4.65, 10.4], [2.74, 1.97, 7.67], [11.26, 1.02, 0.64]], "O": [[4.25, 5.22, 11.12], [10.33, 3.95, 5.68], [2.17, 6.49, 3.07], [7.92, 3.65, 3.84], [4.77, 3.29, 6.55], [0.75, 10.53, 4.43], [6.84, 9.49, 8.33], [7.02, 2.51, 0.41], [9.25, 4.92, 11.11], [5.67, 3.41, 2.67], [11.21, 1.88, 8.02], [5.2, 0.79, 7.89], [7.93, 8.36, 6.11], [7.17, 7.31, 10.3], [10.26, 8.72, 8.02], [3.52, 7.53, 9.1], [1.57, 8.7, 7.45], [6.14, 0.22, 10.87], [0.05, 8.54, 1.17], [8.62, 11.28, 0.69], [3.99, 4.92, 8.48], [9.32, 2.37, 1.7], [5.38, 8.11, 5.13], [3.54, 2.0, 3.93], [5.79, 6.71, 7.85], [10.23, 4.57, 8.49], [1.1, 9.06, 10.03], [10.31, 8.97, 5.22], [3.86, 1.46, 1.16], [3.12, 11.29, 5.78], [7.54, 4.85, 1.74], [6.43, 5.09, 5.29], [2.03, 10.92, 8.62], [11.13, 3.66, 2.69], [0.9, 1.49, 3.06], [8.27, 10.55, 4.65], [2.49, 7.18, 0.01], [0.23, 3.23, 10.88], [0.36, 5.77, 0.73], [9.28, 0.12, 6.88], [4.4, 10.04, 9.77], [4.93, 5.89, 3.05], [9.26, 6.03, 5.72], [2.46, 4.01, 1.96], [4.25, 9.48, 6.99], [3.89, 5.93, 5.65], [8.72, 6.63, 7.98], [4.23, 8.57, 3.12], [2.56, 8.44, 5.03], [7.44, 7.06, 3.59], [10.05, 10.92, 3.02], [10.04, 1.48, 4.74], [9.23, 2.05, 10.04], [7.14, 4.53, 7.69], [1.33, 1.96, 5.5], [10.84, 6.25, 3.31], [1.08, 4.58, 4.53], [5.82, 10.5, 4.65], [7.24, 1.16, 2.88], [1.53, 5.32, 9.69], [7.36, 9.41, 2.57], [8.71, 2.65, 7.28], [7.75, 0.48, 9.03], [0.16, 7.12, 6.05], [10.49, 11.2, 9.43], [0.17, 10.61, 6.65], [3.29, 10.79, 3.34], [10.79, 6.97, 10.24]], "Ta": [[8.95, 4.65, 7.15], [6.68, 5.32, 3.45], [5.18, 5.05, 6.76], [10.13, 10.96, 5.1], [7.03, 8.84, 4.5], [3.17, 9.34, 8.44], [11.39, 2.78, 4.43], [5.97, 11.03, 9.04], [0.95, 5.09, 2.43], [0.18, 10.03, 8.51], [3.69, 6.99, 4.01], [4.1, 9.82, 4.93], [10.88, 4.79, 10.35], [7.19, 7.65, 8.51], [3.91, 2.81, 2.33], [2.1, 0.58, 4.21]], "Ti": [[9.66, 7.75, 6.56], [11.04, 5.71, 4.99], [0.89, 8.96, 5.72], [7.85, 1.04, 10.91], [8.34, 10.98, 2.57]], "W": [[0.75, 7.68, 11.22], [9.58, 1.36, 8.27], [7.73, 2.84, 2.17], [3.22, 5.88, 9.85]]}}, "density": {"method": "The volume that VASP's r²SCAN+rVV10 gave after the learned potential's quench.", "known_error": "It was 4% from the measured density (root mean square) in 45 oxide glasses and dense films.", "g_per_cm3": 6.5}, "thermal_conductivity": {"method": "Calculated by the harmonic theory of Allen and Feldman, in r²SCAN+rVV10 without spin, by our plane-wave PAW DFT code. That relaxed the cell's atoms again at its volume, to 0.003 eV/Å, and found its force constants by perturbation theory, at 500 eV and Γ. They were interpolated to 4×4×4 wavevectors, with the long-ranged forces of the Born charges. A mode's diffusivity sums its couplings to the others by the heat flux, and we gave that sum's delta function a Gaussian's standard deviation of 1.1 meV, which is four spacings of the lower half of the modes. The modes have Bose–Einstein statistics, and the structure is frozen at every temperature. Anharmonicity, the long free paths of sound waves, any electrons' heat and a film's interfaces are left out.", "known_error": "It usually reads low, and it failed its check on films. For about 55 bulk oxide glasses at room temperature, it gave a median 0.8 of the measured value, and 0.65 to 1.1 for eight in ten. About a quarter of those were measured as diffusivities, which we multiplied by our own heat capacities. For 19 oxide and nitride films the median was 0.8 too, but that range was 0.5 to 1.6, and it predicted the changes between one laboratory's films no better than assuming none. In–Zn and In–Ga–Zn oxides read 0.45 to 0.75, and no oxide of Hf or Zr could be checked. Other temperatures are nearly unchecked, and the cold values can be much lower still, as Si₃N₄'s was at 100 K.", "cautions": ["Some of these results are doubtful; see the notes after them."], "at_300_k_w_per_m_k": 0.569, "along_x_y_and_z_at_300_k_w_per_m_k": [0.572, 0.651, 0.483], "by_temperature_w_per_m_k": {"100 K": 0.3, "150 K": 0.399, "200 K": 0.473, "250 K": 0.528, "300 K": 0.569, "400 K": 0.622, "500 K": 0.654, "600 K": 0.673}, "notes_on_the_results": {"cautions": ["In this cell, some interpolated modes away from Γ are imaginary, and are left out."]}}, "dielectric_response": {"method": "Perturbation theory in r²SCAN+rVV10 by our DFT code, on a shifted 2×2×2 mesh, with the ions' part from the harmonic modes at Γ. One soft mode can dominate that part in a cell.", "known_error": "These weren't themselves checked against measurements. In 356 oxide cells both constants were a median 2% above those of a method in VASP, whose static constant erred by about 25% against measured oxides. That one was 1.6 to 1.8 times too high for five of nine films with much La or Zr, and only 0.4 to 0.6 of the four highest measured constants, those of Nb₂O₅, SrTa₂O₆, LaLuO₃ and a bismuth borate.", "electronic_dielectric_constant": 3.99, "static_dielectric_constant": 17.9, "mean_born_charges_e": {"Ba": 2.95, "O": -2.29, "Ta": 5.82, "Ti": 4.5, "W": 5.64}}, "run_times": ["r²SCAN+rVV10 relaxation, perturbation theory with a field and Allen–Feldman sums in our DFT code (99 atoms): 755 s on 16 vCPUs (AMD EPYC)."]}